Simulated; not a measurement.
{"formula": "BiRhTe", "space_group": "Pmn2_1", "property": "optical response and colour of a metal", "method": {"name": "r²SCAN", "program": "dft", "known_error": "In our tests on 21 metals, its reflectance near 633 nm missed the measured one by 4 percentage points in the median, but by 19 to 28 in copper, TiN and AuAl₂, and in an earlier test by 38 in VN."}, "notes": ["The spectrum is that of independent particles, without local fields or spin–orbit coupling. The free electrons' damping isn't calculated, but taken as 0.1 eV. The transitions between bands are smeared by 0.1 eV, and their lifetimes, which would smooth peaks and dips, are left out.", "A reflectance is a flat surface's at normal incidence, and the colour is that of its mirror reflection in daylight. They and ε are means over polarisations. The film is free-standing and has that mean ε, and the sunlight is AM1.5G. The sphere is far smaller than the wavelength, and a value for a range is a mean over photon energy.", "The lowest plasmon is taken as the first energy at which ε₁ rises through zero with an ε₂ under 2, or under 5 if that zero is sharp. The strongest peak of energy loss can lie far higher. Over 8 eV ε₁ often grazes zero, so the plasmon can be many eV wide, and another zero could have counted. Its energy hasn't been tested against measurement."], "values": {"unscreened_plasma_energy_of_free_electrons_eV": 2.48, "least_unscreened_plasma_energy_over_polarisations_eV": 2.0, "polarisation_of_plasmon_and_onset": "along a", "lowest_plasmon_eV": 17.63, "interband_onset_eV": 0.42, "reflectance_percent": {"450 nm": 54, "550 nm": 53, "633 nm": 55, "650 nm": 55}, "permittivity_at_633_nm": {"ε1": 10, "ε2": 29}, "interband_ε2": {"0.5 eV": 3.4, "0.75 eV": 9.0, "1 eV": 14, "1.25 eV": 23, "1.5 eV": 27, "2 eV": 28, "3 eV": 19, "5 eV": 7.2}, "colour_CIELAB": {"L*": 78, "a*": 2, "b*": 0, "C*": 2}, "sunlight_absorbed_by_an_opaque_piece_percent": 47, "daylight_through_a_10_nm_film_percent": 18, "width_of_hyperbolic_range_eV": 0.04, "absorption_of_a_small_sphere_in_water_um2_per_um3": {"400 to 700 nm": 10, "700 to 1350 nm": 2.6}, "mean_interband_ε2_from_800_to_2500_nm": 16}, "structure": {"cell": {"a": 4.072, "b": 5.495, "c": 6.571}, "sites": [["Bi", "2a", 0, 0.0242, 0], ["Rh", "2a", 0, 0.2626, 0.3609], ["Te", "2a", 0, 0.4606, 0.727]], "relaxed_in": "r²SCAN", "starting_structure": "a calculated one from the Alexandria database"}, "ground_state": {"method": "r²SCAN", "program": "dft", "energy_above_hull_meV_per_atom": 0, "magnetic_order": "none"}, "notes_on_the_results": {"notes": ["The free electrons' plasma energy is 2.48 eV (2.8 along a, 2.0 along b and 2.5 along c). The plasmon is given for light polarised along a, where the crystal conducts best. That polarisation's ε₁ first rises through zero at 0.51 eV, but with an ε₂ of 7.0 that is too damped to count as a plasmon. The lowest zero that is sharp, or has little loss, is the plasmon at 17.63 eV.", "Up to 8 eV, the mean ε₂ of the transitions between bands has a local peak of 29 at 1.9 eV. For light polarised along a, the ε₂ of the transitions between bands first reaches 1 at 0.42 eV. A clear window, in which it stays under 1 just above the plasmon, is looked for only where the plasmon lies under 5 eV.", "At 633 nm, depending on the polarisation, it reflects 57% along a, 54% along b and 55% along c, a contrast of 3 points.", "The absorption of a small sphere of it in water has no strong, clear peak between 0.5 and 5 eV, but rises to 73 μm² per μm³ by 5 eV. The sphere's plasmon needs ε₁ near −3.5 and a small ε₂.", "From 2.59 eV to 3.27 eV, ε₁ is negative for one polarisation and positive for another, and that is the widest of several such stretches. But to count as hyperbolic it has to be larger in size than ε₂ in both, and no such range is 0.05 eV wide. Within that stretch it comes nearest at 2.84 eV, where ε is −2.3 + 20i along a, 2.5 + 23i along b and 2.4 + 21i along c."]}, "run_times": {"this_property": ["r²SCAN single point with independent-particle optics (6 atoms, 400 k-points, 200-point k-mesh for the optics, 102 bands, k·p interpolation between the k-points): 87 s on 4 vCPUs (AMD EPYC)."]}}